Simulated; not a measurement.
{"formula": "CoO", "space_group": "Fm-3m", "property": "the optical frequencies, with the atoms that move in each", "method": {"name": "lattice dynamics at Γ, starting from the crystal as relaxed in HSEsol", "program": "our DFT code", "run_in": "HSEsol", "as_run": ["Our DFT code calculated the vibrations at Γ by perturbation theory in HSEsol, for the relaxed crystal, in its magnetic order and averaged over that order's domains. The force constants come from a coarser k-mesh than usual, on which soft polar vibrations come out too soft."], "in_general": "The harmonic frequencies at the zone centre of the primitive cell are calculated in the ground state's own method and magnetic order, for a metal or an insulator. They leave out the longitudinal shift, anharmonicity and the rest of the zone, so they can't show that a crystal is stable. Against 15 or more crystals' measurements, r²SCAN's and HSE06's highest frequency was typically 2 or 3% off, more if soft. Our DFT code gives the force constants, or VASP the forces on displaced atoms, from which our own scripts take them. The scripts impose the crystal's symmetry and the acoustic sum rule, and find the modes."}, "notes": ["Our DFT code calculated the vibrations at Γ by perturbation theory in HSEsol, for the relaxed crystal, in its magnetic order and averaged over that order's domains. The force constants come from a coarser k-mesh than usual, on which soft polar vibrations come out too soft."], "values": {"lowest_optical_vibration_at_Γ_in_cm⁻¹": 367, "highest_vibration_at_Γ_without_the_longitudinal_shift_in_cm⁻¹": 367}, "structure": {"cell": {"a": 4.202}, "sites": [["Co", "4a", 0, 0, 0], ["O", "4b", 0.5, 0.5, 0.5]], "relaxed_in": "HSEsol", "starting_structure": "a measured one from the Crystallography Open Database"}, "notes_on_the_results": {"notes": ["Optical vibrations at Γ in cm⁻¹: 367 (×3). Its kinetic energy is 79% O and 21% Co. In a polar crystal these are the transverse frequencies.", "Each element's frequency in cm⁻¹, if one of its atoms moved in every primitive cell, all in step, with the other atoms held, as a root mean square over sites and directions: Co 170 and O 325. That leaves out the forces between an atom and its own copies, the nearest 3.0 Å away, so an atom that moved alone could be far faster. The root mean square of all the frequencies at Γ, with the three acoustic ones as zero, is 259 cm⁻¹."]}, "run_times": {"this_calculation": ["Our DFT code, HSEsol DFPT Γ-point phonons with their ground state (4 atoms, 500 k-points, spin-polarised): 18 min on 16 vCPUs (Intel Xeon)."]}}